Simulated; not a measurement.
{"formula": "KTl3Np2Te6", "space_group": "C2/m", "property": "magnetic ground state among collinear orders", "method": {"name": "r²SCAN+rVV10", "program": "dft", "known_error": "On compounds of Ce, Yb and the actinides in our tests, it told rightly whether a magnet has a net moment or is an antiferromagnet in 29 of 41, and gave moments to 30 of 43 that have no magnetic order."}, "notes": ["The moments are spins alone, and a site's is that within a sphere whose radius is about 0.4 of its atom's shortest bond.", "A label such as Te1 counts that element's sites, in the structure's order.", "The values with spin–orbit coupling rest on a further run, with no atom moved and the spins started along c. All the others leave it out. A small change in an actinide's spin doesn't show that the coupling matters little.", "A partly filled 5f shell has several states in r²SCAN, and a calculation can end in one that is up to 0.1 eV per atom above the lowest, with another gap and another ranking of the magnetic orders. In our tests, r²SCAN's volumes for metals with moments on uranium, plutonium or americium ran from 6% too small to 15% too large.", "The moments on neptunium are the spins alone, without the orbital moment, which opposes the spin and is usually as large or larger. The real moments on neptunium, and their order, may be quite different, and in many such metals they vanish.", "DFT can miss strong correlation in the 5f bands of neptunium, so the real states at the Fermi level may be quite different.", "r²SCAN+rVV10 can give a metal moments that are too large, or that the real one lacks, and can choose the wrong order."], "caution": "Some of these results are doubtful; see the notes after them.", "values": {"magnetic_order": "antiferromagnetic", "kind_of_order_is_decided_in_this_method": false, "net_moment_μB_per_formula_unit": 0.0, "site_moments_μB": {"Np": [3.64, -3.64], "Te1": [0.11, -0.11], "Te2": [0.09, -0.09], "Te3": [0.05, -0.05]}, "with_spin_orbit": {"sizes_of_spin_moments_μB": {"Np": 3.47}}, "without_it_on_the_same_k_points": {"sizes_of_spin_moments_μB": {"Np": 3.64}}, "list_of_orders": [{"order": "the ground state's order (spins opposed in none of the Np–Np pairs at 4.39 Å, all at 8.31 Å and none at 8.33 Å)", "energy_meV_per_magnetic_atom": -0.5}, {"order": "parallel spins", "energy_meV_per_magnetic_atom": 0}, {"order": "spins opposed in none of the Np–Np pairs at 4.39 Å, all at 8.31 Å and all at 8.33 Å", "energy_meV_per_magnetic_atom": 0.8}, {"order": "spins opposed in none of the Np–Np pairs at 4.39 Å, none at 8.31 Å and all at 8.33 Å", "energy_meV_per_magnetic_atom": 1.1}, {"order": "spins opposed in all of the Np–Np pairs at 4.39 Å, half at 8.31 Å and none at 8.33 Å", "energy_meV_per_magnetic_atom": 47}]}, "structure": {"cell": {"a": 20.579, "b": 4.389, "c": 9.756, "beta": 103.37}, "sites": [["K", "2a", 0, 0, 0], ["Tl", "2c", 0, 0, 0.5], ["Tl", "4i", 0.3387, 0, 0.1623], ["Np", "4i", 0.3297, 0, 0.6619], ["Te", "4i", 0.1726, 0, 0.5684], ["Te", "4i", 0.1739, 0, 0.1172], ["Te", "4i", 0.4836, 0, 0.7193]], "relaxed_in": "r²SCAN+rVV10", "starting_structure": "a calculated one from the Alexandria database"}, "ground_state": {"method": "r²SCAN+rVV10", "program": "dft", "energy_above_hull_meV_per_atom": 71}, "notes_on_the_results": {"notes": ["By their coarse meshes of k-points, the list's energies can be several meV off.", "The magnetic order is undecided, since the lowest states are too close to rank with confidence. One of them has a net moment of 7.1 μB per formula unit, and the values are for another. Spins are parallel out to 7.70 Å, and opposed in all of the Np–Np pairs at 8.31 Å and in none at 8.33 Å. The spins form (001) layers 3.1 to 6.4 Å apart, two up and two down.", "This is the lowest state found from 11 collinear starts. The list's distances and energies, per Np, are from rougher runs with fewer k-points, on the structure relaxed from parallel spins. With the full k-points, and relaxed only where that promised a gain, this state lies 0.4 meV per Np below parallel spins. Relaxing this order promised next to no gain, so its structure is the one to which the parallel start relaxed. The list leaves out further states, from +34 up."]}}